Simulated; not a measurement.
{"formula": "Ca2BiO2(AsO4)", "space_group": "Cmc2_1", "property": "orbital make-up of the electronic states", "method": {"name": "r²SCAN, with Löwdin's projections of the states", "program": "our DFT code", "known_error": "In our tests on 61 crystals, our DFT code and VASP agreed within 0.05 eV on a centre and 1 point on a share nine times in ten, but another choice of orbitals often changes a share by 10 to 60% of itself, and typically moves a centre by 0.1 eV, or by 0.3 for an early metal's d and 0.7 for a metal's p."}, "notes": ["Our DFT code projects the states on free atoms' orbitals, made orthogonal by Löwdin's method, and our own script averages over energy, so counts and shares are approximate.", "A shell's centre is the mean energy of the middle 80% of its filled states, over all its element's atoms, and its marks are the means around their 10% and 90% points. Its count includes its share of the bonds, so a formally empty shell has one too.", "What a shell has below the lowest energy that is counted, as in the 2s bands of N, O and F, is left out, so its count can be short.", "Energies are from the valence-band top, and states are counted down to −12 eV, or −17 for Bi 6s and As 4s. A shell may have gaps between its marks, so its centre is a mean and needn't be a level. Weight in a distant band can pull a mark far out, and the centre too.", "The shares of the highest filled and the lowest empty state are means over any states that are degenerate with them. Those within 0.3 eV can differ, since a flatter band nearby can outweigh that state.", "The rest of the states lies in shells that aren't named, such as most elements' outer s, or in no orbital, as between the atoms. Most metals' empty p shells aren't projected on, so their neighbours' counts and shares take in part of that weight.", "The empty d shell of Ca is projected on for the shares, and not for the counts.", "The d shell of Ca is wide enough to take in part of the neighbours' states, so its weight in the filled states can be too high.", "These states are calculated without spin–orbit coupling, which would split Bi 6p.", "The remaining notes are on the crystal's structure and ground state.", "With spin–orbit coupling a gap in r²SCAN is usually too narrow, so it needn't be nearer the real one than the gap without."], "structure": {"cell": {"a": 8.873, "b": 11.927, "c": 5.552}, "sites": [["Ca", "8b", 0.1973, 0.106, 0], ["Bi", "4a", 0, 0.4099, 0.0095], ["As", "4a", 0, 0.1821, 0.4561], ["O", "4a", 0, 0.0523, 0.3272], ["O", "4a", 0, 0.1822, 0.7599], ["O", "8b", 0.1523, 0.4977, 0.7497], ["O", "8b", 0.1565, 0.2447, 0.3439]], "relaxed_in": "r²SCAN", "starting_structure": "a measured one from the Crystallography Open Database"}, "values": {"filled_shells": {"Bi 6s": {"electrons_per_atom": 1.7, "centre_eV": -7.8, "lower_mark_eV": -9.7, "upper_mark_eV": -0.6}, "Bi 6p": {"electrons_per_atom": 1.4, "centre_eV": -3.03, "lower_mark_eV": -4.4, "upper_mark_eV": -0.7}, "As 4s": {"electrons_per_atom": 0.5, "centre_eV": -8.47, "lower_mark_eV": -8.6, "upper_mark_eV": -8.3}, "As 4p": {"electrons_per_atom": 1.2, "centre_eV": -5.01, "lower_mark_eV": -5.3, "upper_mark_eV": -3.9}, "O 2p": {"electrons_per_atom": 5.1, "centre_eV": -2.46, "lower_mark_eV": -5.5, "upper_mark_eV": -1.0}}, "shares_within_0.3_eV_of_the_valence_band_top_percent": {"O 2p": 68, "Bi 6s": 16, "Bi 6p": 10, "Ca 3d": 3, "the rest": 2}, "shares_within_0.3_eV_of_the_conduction_band_bottom_percent": {"Bi 6p": 50, "O 2p": 10, "As 4s": 3, "Ca 3d": 3, "Bi 6s": 1, "As 4p": 1, "the rest": 31}, "shares_of_the_highest_filled_state_percent": {"O 2p": 69, "Bi 6s": 17, "Bi 6p": 8, "Ca 3d": 3, "the rest": 2}, "shares_of_the_lowest_empty_state_percent": {"Bi 6p": 49, "O 2p": 9, "As 4s": 4, "Ca 3d": 3, "Bi 6s": 2, "As 4p": 1, "the rest": 33}}, "ground_state": {"method": "r²SCAN", "program": "our DFT code", "energy_above_hull_meV_per_atom": 0, "magnetic_order": "none"}, "notes_on_the_results": {"notes": ["The remaining notes are on the crystal's structure and ground state.", "Without spin–orbit coupling, a wide gap in r²SCAN of an oxide of Bi is typically within about 10% of the measured edge of absorption."]}, "run_times": {"this_property": ["Our DFT code, r²SCAN single point with density of states, 2 runs (20 atoms, 80 k-points, 640-point k-mesh for the density of states): 46 to 71 s each on 16 vCPUs.", "Of these, the runs added for the analysis of the shells used 19 vCPU-minutes.", "Of these, the runs added for the analysis of the band edges used 12 vCPU-minutes."]}}